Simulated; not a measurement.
{"case": "Ge in place of Si at the interface of ScSi(010) on Si(001)", "method": "The results below are calculated by density functional theory, and not measured. Each follows the name of its functional. The learned potential PET-MAD relaxed 200 starting structures. From its lowest, r²SCAN in our DFT code (PAW, 500 eV, Gaussian smearing of 0.1 eV) relaxed 7 to 0.02 eV/Å on a shifted 3×3 k-mesh, and gave the listed sites' values on 6×6. The slab has a dipole correction. Its two ends are held, at the distance that PET-MAD's relaxation or else the clean cell gave, unless r²SCAN's stress across it was over 0.3 GPa and so reset that. HSE06, also in our DFT code, ran on the whole cell at r²SCAN's structures. Its value is its difference from r²SCAN on 4×4, added to r²SCAN's. Taking that on 3×3 instead moves the energies and shifts that are given by up to 0.01 eV. For 5 of HSE06's sites our DFT code warned that a state with a gap or unpaired electrons might lie lower, which wasn't pursued. Band edges are the bulk crystal's in the same functional, placed in the cell by the potential at its atoms. For the lower density, only each region's lowest site, and any undistorted rival of a distorted one, were relaxed again by r²SCAN in a wider cell, with spin where they had it and values on 2×2. The meshes leave a change of under about 0.03 eV between the densities unresolved. A site has spin only where a moment is given. Nothing has spin–orbit coupling.", "check_against_measurements": "This method failed its check against measurements: r²SCAN missed 14 segregation and partition energies at silicides and germanides by 0.46 eV (root mean square), against 0.28 eV for guessing zero, though nearly all of those rest on one study each and about half weren't at equilibrium. Its shifts at the lowest site missed 22 measured changes in the effective barrier, mostly at unknown densities of dopant, by 0.26 eV, against 0.29 eV for guessing no change, and had the right sign for only 11 of the 15 that were 0.1 eV or more. No measurement tested the segregation energy from the semiconductor's interior, which site is lowest, the barriers themselves, or any value in HSE06 or at the lower density.", "numerical_checks": "In 24 cases at contacts, r²SCAN single points in VASP came within 0.08 eV of our DFT code's for one segregation energy each and any shift, and a finer k-mesh moved those by up to 0.04 eV. A longer search found no lower site for that energy but for a form of Se in Si that only a dense sheet can take. A slab thinner by a fifth moved four dopants' energies at one contact by up to 0.07 eV from the semiconductor's interior and 0.13 eV from the metal's.", "limits": "This is one ordered interface at 0 K, with one dopant atom in each cell. It has no steps, dislocations, vacancies, clusters or second phases, which can dominate a real sample, and nothing tests whether so much of the dopant would dissolve.", "interface": "Calculated figures here are r²SCAN's, unless another method is named. ScSi (CrB type, space group Cmcm, with a = 3.99, b = 9.89 and c = 3.66 Å before straining) is laid with its (010) face on Si(001), and its [1 0 0] direction along the semiconductor's [1 1 0]. The semiconductor has r²SCAN's own lattice, and the contact is strained to fit it, by −3.5% along that direction and +5.1% across it. That leaves it under a mean tension of 1.7 GPa, which a relaxed film lacks. That stress lowers a dopant's energy inside the contact by about 0.05 eV for each 5 Å³ that it adds, and does the opposite for one that shrinks the crystal. This orientation was picked because it fits a small cell, and needn't be the one in which a real film grows. The Si ends in a plane of 4 Si. The next plane has 4 Sc, and the one over it 4 Sc. The bonds from the semiconductor to the contact, up to 1.2 times the sum of the covalent radii, are 28 Si–Sc of 2.73 to 2.82 Å. The slab has 29 Å of the semiconductor under 15 Å of the contact. The contact's far face is held on the strained crystal's sites, and is bare. Hydrogen closes every bond of the semiconductor's far face. In r²SCAN the Fermi level lies in or close to the conduction band, so carriers bend the bands, by 0.09 eV between a depth of 8 Å and where the barrier is read. The learned potential PET-MAD searched over where each crystal ends and how the two lie, with single atoms of Sc and Si added or removed, and r²SCAN relaxed 6 of its lowest structures. The lowest of those was taken. Short anneals with that potential then found no lower arrangement of the same atoms. The search may have missed a lower structure, and kept only abrupt ones, so any mixing or further reaction of the two crystals is left out. The structure wasn't compared with a measured one.", "definitions": "The segregation energy is that of the cell with Ge on the lowest site found at the interface, less that with it on the lowest found in one side's interior, both in place of Si. It is negative where the dopant prefers the interface, which reaches from about 3.8 Å under the boundary to 3.8 Å over it. The boundary is the height at which Si, below, meets ScSi. The energies in sites count from that lowest site at the interface. Every cell is neutral and has one dopant, so in an interior too the dopants form a sheet. Its carriers can pass to the other side, 1 to 2 nm away, so that reference isn't a bulk crystal's at a set Fermi level. The shift is the doped cell's barrier for electrons less the clean cell's, from the electrostatic potential at the deep atoms of each side, so that it includes any band bending in the first 1 to 2 nm. The barrier for holes changes by as much the other way. A barrier lies between the Fermi level and a band edge of bulk Si, and is negative where the Fermi level is in that band. Ge was also tried in place of Sc or as an interstitial, with DFT only where the potential put that near the lowest. Sites that replace different atoms are compared at the chemical potentials that the crystals Si and ScSi set.", "warnings": ["Some of these results are doubtful; see the notes after them."], "dopant_density_in_1e14_per_cm2": 1.69, "segregation_energy_eV": {"from the interior of Si": {"r2SCAN": -0.16, "HSE06": -0.14}, "from the interior of ScSi": {"r2SCAN": -0.08, "HSE06": -0.08}}, "electron_barrier_shift_eV": {"r2SCAN": 0.0, "HSE06": 0.0}, "lowest_site_at_the_interface": {"relaxed_in": "r2SCAN", "place": "the first atomic layer of Si", "sort": "in place of Si", "height_over_the_boundary_A": -0.3, "neighbours": "2 Si at 2.49 Å and 5 Sc at 2.74 to 2.79 Å", "replaces_atom": 87}, "partition_energy_eV": {"inside ScSi less inside Si": {"r2SCAN": -0.09, "HSE06": -0.06}}, "barriers_eV": {"r2SCAN": {"clean": {"for electrons": -0.04, "for holes": 0.82}, "doped": {"for electrons": -0.04, "for holes": 0.82}}, "HSE06": {"clean": {"for electrons": -0.01, "for holes": 1.16}, "doped": {"for electrons": -0.01, "for holes": 1.16}}}, "at_a_lower_density_in_r2SCAN": {"dopant_density_in_1e14_per_cm2": 0.42, "segregation_energy_eV": {"from the interior of Si": -0.16, "from the interior of ScSi": -0.08}, "electron_barrier_shift_eV": 0.0, "neighbours_at_the_interface": "2 Si at 2.49 Å and 5 Sc at 2.74 to 2.80 Å"}, "sites": [{"relaxed_in": "r2SCAN", "place": "the interior of Si", "sort": "in place of Si", "height_over_the_boundary_A": -15.3, "neighbours": "4 Si at 2.39 Å", "replaces_atom": 43, "counts_as_the_interface": false, "energy_eV": {"r2SCAN": 0.16, "HSE06": 0.14}}, {"relaxed_in": "r2SCAN", "place": "the seventh atomic layer of Si", "sort": "in place of Si", "height_over_the_boundary_A": -8.5, "neighbours": "4 Si at 2.39 Å", "replaces_atom": 48, "counts_as_the_interface": false, "energy_eV": {"r2SCAN": 0.16}}, {"relaxed_in": "r2SCAN", "place": "the third atomic layer of Si", "sort": "in place of Si", "height_over_the_boundary_A": -3.1, "neighbours": "4 Si at 2.38 to 2.39 Å and 1 Sc at 3.45 Å", "replaces_atom": 85, "counts_as_the_interface": true, "energy_eV": {"r2SCAN": 0.21, "HSE06": 0.18}, "electron_barrier_shift_eV": {"r2SCAN": 0.0, "HSE06": -0.01}}, {"relaxed_in": "r2SCAN", "place": "the second atomic layer of Si", "sort": "in place of Si", "height_over_the_boundary_A": -1.8, "neighbours": "4 Si at 2.39 to 2.51 Å and 2 Sc at 2.85 Å", "replaces_atom": 86, "counts_as_the_interface": true, "energy_eV": {"r2SCAN": 0.2}, "electron_barrier_shift_eV": {"r2SCAN": 0.0}}, {"relaxed_in": "r2SCAN", "place": "the first atomic layer of Si", "sort": "in place of Si", "height_over_the_boundary_A": -0.3, "neighbours": "2 Si at 2.49 Å and 5 Sc at 2.74 to 2.79 Å", "replaces_atom": 87, "counts_as_the_interface": true, "energy_eV": {"r2SCAN": 0.0, "HSE06": 0.0}, "electron_barrier_shift_eV": {"r2SCAN": 0.0, "HSE06": 0.0}}, {"relaxed_in": "r2SCAN", "place": "the third atomic layer of ScSi", "sort": "in place of Si", "height_over_the_boundary_A": 3.0, "neighbours": "2 Si at 2.55 to 2.56 Å and 7 Sc at 2.74 to 2.95 Å", "replaces_atom": 90, "counts_as_the_interface": true, "energy_eV": {"r2SCAN": 0.08, "HSE06": 0.08}, "electron_barrier_shift_eV": {"r2SCAN": 0.0, "HSE06": 0.0}}, {"relaxed_in": "r2SCAN", "place": "the interior of ScSi", "sort": "in place of Si", "height_over_the_boundary_A": 9.6, "neighbours": "2 Si at 2.55 Å and 7 Sc at 2.76 to 2.95 Å", "replaces_atom": 122, "counts_as_the_interface": false, "energy_eV": {"r2SCAN": 0.08, "HSE06": 0.08}}], "change_in_an_electrons_potential_energy": {"about": "In r²SCAN, with the dopant on that lowest site: the median over the other atoms in slices of 4 Å, against the deep atoms of Si.", "height_over_the_boundary_A": [-29, -26, -22, -18, -14, -10, -6, -2, 2, 6, 10, 14], "eV": [0.0, 0.0, 0.0, 0.0, 0.0, 0.0, 0.0, 0.0, 0.0, 0.0, 0.0, 0.0]}, "structures": {"about": "Cartesian positions in Å, both relaxed in r²SCAN. The doped one has the lowest site at the interface, and began from PET-MAD's relaxed structure. Atoms count from 1.", "cell": [[7.6993, 0.0, 0.0], [0.0, 7.6993, 0.0], [0.0, 0.0, 58.3135]], "boundary_z": 36.73, "held_atoms": [1, 2, 9, 10, 17, 18, 25, 26, 33, 34, 35, 36, 37, 38, 39, 40, 123, 124, 131, 132, 139, 140, 147, 148], "clean": ["Si 1.607 5.764 7.814", "Si 1.955 7.689 9.099", "Si 3.876 3.839 10.459", "Si 3.839 5.764 11.820", "Si 5.763 1.915 13.182", "Si 5.765 3.840 14.543", "Si 7.690 7.690 15.905", "Si 7.689 1.916 17.267", "Si 1.607 1.914 7.814", "Si 1.955 3.839 9.099", "Si 3.876 7.689 10.460", "Si 3.839 1.915 11.820", "Si 5.763 5.765 13.181", "Si 5.765 7.689 14.543", "Si 7.690 3.840 15.905", "Si 7.689 5.765 17.268", "Si 5.457 5.764 7.813", "Si 5.805 7.689 9.099", "Si 0.026 3.840 10.459", "Si 7.688 5.764 11.820", "Si 1.914 1.915 13.182", "Si 1.916 3.840 14.543", "Si 3.840 7.690 15.905", "Si 3.840 1.916 17.267", "Si 5.457 1.914 7.814", "Si 5.805 3.839 9.099", "Si 0.026 7.689 10.460", "Si 7.688 1.915 11.820", "Si 1.914 5.765 13.182", "Si 1.916 7.690 14.543", "Si 3.840 3.841 15.905", "Si 3.840 5.765 17.267", "H 0.133 5.764 7.613", "H 2.172 5.764 6.440", "H 2.174 1.914 6.441", "H 0.134 1.914 7.611", "H 3.983 5.764 7.611", "H 6.024 5.764 6.440", "H 3.983 1.914 7.613", "H 6.022 1.914 6.440", "Si 1.915 5.766 18.630", "Si 1.915 7.691 19.992", "Si 3.839 3.841 21.354", "Si 3.840 5.766 22.716", "Si 5.764 1.917 24.078", "Si 5.765 3.842 25.441", "Si 7.690 7.691 26.803", "Si 7.690 1.917 28.165", "Si 1.915 5.766 29.527", "Si 1.915 7.691 30.888", "Si 3.840 3.840 32.250", "Si 1.915 1.916 18.630", "Si 1.915 3.841 19.992", "Si 3.839 7.691 21.354", "Si 3.840 1.917 22.716", "Si 5.764 5.766 24.078", "Si 5.765 7.691 25.441", "Si 7.690 3.841 26.803", "Si 7.690 5.766 28.165", "Si 1.915 1.916 29.527", "Si 1.915 3.841 30.888", "Si 3.840 7.690 32.250", "Si 5.764 5.766 18.630", "Si 5.764 7.691 19.992", "Si 7.689 3.841 21.354", "Si 7.689 5.766 22.716", "Si 1.915 1.917 24.078", "Si 1.915 3.842 25.441", "Si 3.840 7.691 26.803", "Si 3.840 1.917 28.165", "Si 5.765 5.766 29.527", "Si 5.765 7.691 30.888", "Si 7.690 3.841 32.250", "Si 5.764 1.916 18.630", "Si 5.764 3.841 19.992", "Si 7.689 7.691 21.354", "Si 7.689 1.917 22.716", "Si 1.915 5.766 24.078", "Si 1.915 7.691 25.441", "Si 3.840 3.841 26.803", "Si 3.840 5.766 28.165", "Si 5.765 1.916 29.527", "Si 5.765 3.841 30.888", "Si 7.690 7.690 32.250", "Si 3.840 5.765 33.601", "Si 5.765 1.916 34.951", "Si 5.765 3.841 36.452", "Sc 3.840 1.916 37.020", "Sc 5.765 3.842 39.175", "Si 3.840 1.917 39.767", "Sc 3.840 7.691 41.947", "Si 5.765 1.917 41.341", "Si 3.840 1.916 33.601", "Si 5.765 5.765 34.951", "Si 5.764 7.690 36.452", "Sc 3.840 5.765 37.020", "Sc 5.765 7.691 39.175", "Si 3.840 5.766 39.767", "Sc 3.840 3.842 41.946", "Si 5.765 5.767 41.341", "Si 7.690 5.765 33.601", "Si 1.915 1.916 34.951", "Si 1.915 3.841 36.452", "Sc 7.690 1.915 37.020", "Sc 1.915 3.842 39.175", "Si 7.690 1.917 39.767", "Sc 7.690 7.692 41.947", "Si 1.915 1.917 41.341", "Si 7.690 1.916 33.601", "Si 1.915 5.765 34.951", "Si 1.916 7.690 36.452", "Sc 7.690 5.766 37.020", "Sc 1.916 7.691 39.175", "Si 7.690 5.767 39.767", "Sc 7.690 3.842 41.946", "Si 1.915 5.767 41.341", "Sc 1.915 5.769 44.113", "Si 7.690 3.844 44.716", "Sc 7.689 1.919 46.881", "Sc 1.914 3.844 49.073", "Si 7.689 1.919 49.648", "Si 1.915 3.844 46.290", "Sc 7.689 7.694 51.813", "Si 1.914 1.920 51.221", "Sc 1.915 1.919 44.113", "Si 7.690 7.693 44.716", "Sc 7.689 5.769 46.881", "Sc 1.915 7.694 49.073", "Si 7.689 5.769 49.648", "Si 1.915 7.694 46.290", "Sc 7.689 3.845 51.813", "Si 1.914 5.769 51.221", "Sc 5.765 5.769 44.113", "Si 3.840 3.844 44.716", "Sc 3.840 1.919 46.881", "Sc 5.764 3.844 49.073", "Si 3.839 1.920 49.648", "Si 5.765 3.844 46.290", "Sc 3.839 7.694 51.813", "Si 5.764 1.920 51.221", "Sc 5.765 1.919 44.113", "Si 3.840 7.693 44.716", "Sc 3.840 5.769 46.881", "Sc 5.764 7.694 49.073", "Si 3.839 5.769 49.648", "Si 5.765 7.693 46.290", "Sc 3.839 3.845 51.813", "Si 5.764 5.769 51.221"], "doped": ["Si 1.607 5.764 7.806", "Si 1.955 7.689 9.091", "Si 3.876 3.839 10.451", "Si 3.838 5.764 11.811", "Si 5.763 1.914 13.173", "Si 5.765 3.839 14.534", "Si 7.690 7.689 15.896", "Si 7.689 1.915 17.258", "Si 1.607 1.914 7.806", "Si 1.955 3.839 9.091", "Si 3.876 7.689 10.451", "Si 3.838 1.914 11.811", "Si 5.763 5.764 13.173", "Si 5.765 7.689 14.534", "Si 7.690 3.839 15.896", "Si 7.689 5.764 17.258", "Si 5.457 5.764 7.806", "Si 5.805 7.689 9.091", "Si 0.026 3.839 10.451", "Si 7.688 5.764 11.812", "Si 1.914 1.914 13.173", "Si 1.915 3.839 14.534", "Si 3.840 7.689 15.896", "Si 3.840 1.915 17.258", "Si 5.457 1.914 7.806", "Si 5.805 3.839 9.091", "Si 0.026 7.689 10.451", "Si 7.688 1.914 11.812", "Si 1.914 5.764 13.173", "Si 1.915 7.689 14.534", "Si 3.840 3.839 15.896", "Si 3.840 5.764 17.258", "H 0.133 5.764 7.605", "H 2.172 5.764 6.433", "H 2.174 1.914 6.433", "H 0.134 1.914 7.604", "H 3.983 5.764 7.603", "H 6.024 5.764 6.433", "H 3.983 1.914 7.606", "H 6.022 1.914 6.432", "Si 1.915 5.765 18.620", "Si 1.914 7.690 19.982", "Si 3.839 3.841 21.344", "Si 3.839 5.766 22.706", "Si 5.764 1.917 24.068", "Si 5.764 3.843 25.429", "Si 7.690 7.694 26.792", "Si 7.689 1.920 28.153", "Si 1.916 5.767 29.514", "Si 1.916 7.695 30.870", "Si 3.842 3.844 32.241", "Si 1.915 1.915 18.620", "Si 1.915 3.840 19.982", "Si 3.839 7.691 21.344", "Si 3.839 1.916 22.706", "Si 5.764 5.768 24.068", "Si 5.765 7.692 25.431", "Si 7.688 3.844 26.791", "Si 7.689 5.768 28.154", "Si 1.915 1.923 29.514", "Si 1.916 3.845 30.880", "Si 3.836 7.695 32.235", "Si 5.764 5.765 18.620", "Si 5.764 7.690 19.982", "Si 7.689 3.841 21.344", "Si 7.689 5.766 22.706", "Si 1.915 1.918 24.068", "Si 1.915 3.843 25.430", "Si 3.840 7.694 26.793", "Si 3.841 1.920 28.154", "Si 5.765 5.770 29.516", "Si 5.765 7.694 30.879", "Si 7.689 3.845 32.241", "Si 5.764 1.915 18.620", "Si 5.764 3.840 19.982", "Si 7.689 7.690 21.344", "Si 7.689 1.916 22.706", "Si 1.915 5.767 24.068", "Si 1.915 7.692 25.431", "Si 3.841 3.844 26.791", "Si 3.841 5.768 28.154", "Si 5.765 1.919 29.516", "Si 5.765 3.845 30.877", "Si 7.695 7.694 32.234", "Si 3.836 5.772 33.588", "Si 5.765 1.877 34.927", "Ge 5.767 3.842 36.452", "Sc 3.833 1.909 37.017", "Sc 5.766 3.842 39.193", "Si 3.842 1.918 39.764", "Sc 3.839 7.692 41.946", "Si 5.765 1.916 41.345", "Si 3.836 1.917 33.589", "Si 5.765 5.809 34.927", "Si 5.766 7.692 36.457", "Sc 3.833 5.776 37.018", "Sc 5.766 7.692 39.176", "Si 3.842 5.767 39.764", "Sc 3.841 3.843 41.946", "Si 5.765 5.769 41.345", "Si 7.693 5.772 33.588", "Si 1.915 1.923 34.944", "Si 1.916 3.843 36.453", "Sc 7.699 1.908 37.018", "Sc 1.916 3.842 39.171", "Si 7.689 1.917 39.764", "Sc 7.692 7.692 41.946", "Si 1.916 1.918 41.337", "Si 7.693 1.917 33.588", "Si 1.915 5.763 34.944", "Si 1.916 7.692 36.444", "Sc 7.699 5.776 37.019", "Sc 1.916 7.692 39.170", "Si 7.690 5.767 39.764", "Sc 7.690 3.843 41.946", "Si 1.916 5.767 41.337", "Sc 1.915 5.769 44.113", "Si 7.690 3.844 44.716", "Sc 7.690 1.919 46.881", "Sc 1.915 3.844 49.073", "Si 7.689 1.920 49.649", "Si 1.915 3.844 46.290", "Sc 7.689 7.694 51.814", "Si 1.914 1.920 51.221", "Sc 1.916 1.919 44.112", "Si 7.690 7.693 44.716", "Sc 7.690 5.769 46.881", "Sc 1.915 7.694 49.074", "Si 7.689 5.769 49.648", "Si 1.915 7.693 46.290", "Sc 7.689 3.845 51.814", "Si 1.914 5.769 51.221", "Sc 5.765 5.769 44.115", "Si 3.840 3.844 44.716", "Sc 3.840 1.919 46.881", "Sc 5.764 3.844 49.074", "Si 3.839 1.920 49.649", "Si 5.765 3.844 46.291", "Sc 3.839 7.694 51.814", "Si 5.764 1.920 51.221", "Sc 5.765 1.918 44.114", "Si 3.840 7.693 44.716", "Sc 3.840 5.769 46.881", "Sc 5.764 7.694 49.074", "Si 3.839 5.769 49.649", "Si 5.765 7.694 46.291", "Sc 3.839 3.845 51.814", "Si 5.764 5.769 51.221"]}, "notes_on_the_results": {"warnings": ["In r²SCAN the Fermi level of the clean and doped cells lies at or past a band edge of Si. Carriers then limit the shift, which depends on the method's gap and the slab's thickness.", "In HSE06 the Fermi level of the clean and doped cells lies at or past a band edge of Si. Carriers then limit the shift, which depends on the method's gap and the slab's thickness."]}, "run_times": ["r²SCAN relaxation in our DFT code, 9 runs (148 atoms): 152 to 237 s each on 16 vCPUs (AMD EPYC).", "search of the dopant's sites with the learned potential PET-MAD (148 atoms): 439 s on 16 vCPUs (AMD EPYC).", "r²SCAN single point in our DFT code, 23 runs (148 atoms): 88 to 663 s each on 16 vCPUs (AMD EPYC).", "HSE06 single point in our DFT code, 12 runs (148 atoms): 247 to 432 s each on 32 vCPUs (AMD EPYC).", "run in our DFT code that needed a larger machine, 4 runs (592 atoms): 538 to 774 s each on 60 vCPUs (AMD EPYC, Intel Xeon).", "r²SCAN relaxation in our DFT code, 4 runs (592 atoms): 753 to 1,142 s each on 60 vCPUs (Intel Xeon).", "run in our DFT code that needed a larger machine, 3 runs (592 atoms): 289 to 688 s each on 32 vCPUs (AMD EPYC).", "r²SCAN single point in our DFT code, 3 runs (592 atoms): 481 to 701 s each on 60 vCPUs (Intel Xeon).", "r²SCAN single point in our DFT code (592 atoms): 712 s on 32 vCPUs (AMD EPYC).", "r²SCAN band edges of a bulk crystal in our DFT code, 2 runs (2 atoms): 5 s each on 16 vCPUs (AMD EPYC).", "HSE06 band edges of a bulk crystal in our DFT code (2 atoms): 7 s on 16 vCPUs (AMD EPYC)."]}